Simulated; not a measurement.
{"formula": "ScInTe3", "space_group": "Cmc2_1", "property": "point defect", "of": {"defect": "In vacancy"}, "method": {"name": "r²SCAN+rVV10 supercell at one k-point, searched from several starting structures in PBEsol, corrected for its size, and set against HSE06's band edges", "program": "VASP 6.6.1, with our DFT code for the band edges and the permittivity, and pydefect 0.10.1 for the correction", "known_error": "This sort of defect wasn't checked systematically, but donors' levels deeper than 0.1 eV were 0.4 eV from measured ones on average, and anion vacancies' 0.6 eV, and localised holes were up to 0.8 eV too deep; formation energies were 0.5 eV off for Schottky and Frenkel pairs, nearly all in halides, and a like calculation of neutral oxygen vacancies was 0.8 eV off."}, "notes": ["Charges from +3 to −3 were calculated, in a supercell of 50 atoms whose images lie 11.1 Å apart. There, at one mean-value k-point, away from Γ, VASP relaxed 45 defect structures with PBEsol, and then, with r²SCAN+rVV10, the best at each charge that the defect held. A relaxation stops, often at its first step in the second functional, once it is predicted to gain under 4 meV more in the first or 8 meV in the second, and that gain is counted. One that runs out of steps may have up to 50 meV left. The size correction (after Kumagai and Oba) uses a static permittivity of 9.3 to 18.2 by axis.", "At a charge of −1 or above, the vacancy's holes can bond the anions around it in many ways. So further starting structures brought those anions together, or moved one towards the empty site. The most promising new structures, if any, were also relaxed in r²SCAN+rVV10, and count where it finds them clearly lower. A still lower one isn't ruled out.", "The remaining notes are on the crystal's structure and ground state.", "Without spin–orbit coupling, a narrow gap in r²SCAN+rVV10 of a compound of Sb, Te, Hg or Tl can be too wide as well as too narrow.", "With spin–orbit coupling a gap in r²SCAN+rVV10 is usually too narrow, so it needn't be nearer the real one than the gap without."], "caution": "Some of these results are doubtful; see the notes after them.", "values": {"host_band_gap_eV": 1.16, "stable_charges": [1, -1, -2, -3], "further_charges_may_be_stable": true, "transition_levels": [{"charges": "+1/-1", "above_valence_band_eV": 0.23, "below_conduction_band_eV": 0.93}, {"charges": "-1/-2", "above_valence_band_eV": 0.54, "below_conduction_band_eV": 0.62}, {"charges": "-2/-3", "above_valence_band_eV": 0.71, "below_conduction_band_eV": 0.45, "kind": "hole localised at the defect"}], "formation_energy_with_fermi_level_at_valence_band_top_eV": {"+3": 2.23, "+2": 1.9, "+1": 1.62, "-1": 2.07, "-2": 2.61, "-3": 3.33}, "formation_energy_with_fermi_level_in_mid_gap_eV": 1.45, "growth_for_these_energies": {"favours_the_defect": "most", "chemical_potentials_from_elements_at_0_K_eV": {"In": -1.03}, "in_equilibrium_with": ["the phases into which the crystal would decompose, in its place", "solid In₂Te₃ from our own calculations", "solid In₂Te₅ from the Materials Project"]}, "opposite_growth": {"chemical_potentials_from_elements_at_0_K_eV": {"In": -0.64}, "in_equilibrium_with": ["the phases into which the crystal would decompose, in its place", "solid In₂Te₃ from our own calculations", "solid In₇Te₁₀ from the Materials Project"], "adds_to_formation_energy_eV": 0.39}, "unpaired_electrons": {"+1": 0, "-1": 0, "-2": 1, "-3": 0}}, "structure": {"cell": {"a": 4.281, "b": 21.829, "c": 7.065}, "sites": [["Sc", "4a", 0, 0.1675, 0], ["In", "4a", 0, 0.3809, 0.0804], ["Te", "4a", 0, 0.0582, 0.7542], ["Te", "4a", 0, 0.2683, 0.2816], ["Te", "4a", 0, 0.3964, 0.695]], "relaxed_in": "r²SCAN+rVV10", "starting_structure": "a calculated one from the Alexandria database"}, "ground_state": {"method": "r²SCAN+rVV10", "program": "our DFT code", "energy_above_hull_meV_per_atom": 18, "magnetic_order": "none"}, "notes_on_the_results": {"notes": ["Aligned by the mean electrostatic potential, HSE06's valence-band top lies 0.19 eV below r²SCAN+rVV10's, and its conduction-band bottom 0.23 eV above r²SCAN+rVV10's, whose gap is 0.74 eV with the supercell's settings. These values leave out spin–orbit coupling, which narrows the ground state's gap by 0.27 eV. Unless it is said below, a deep level stays put while those edges move, so its depth changes by that edge's shift.", "The level (+1/−1) is where those two charges cross, but the charge 0 may be stable between them, since its hole might trap itself in so polar a crystal, and no distortion that would trap it was calculated. The charge of +1 may not be stable at all, since the state at a charge of 0 may lie lower. At the level (−2/−3) the hole is localised on a single Te (one with 1 In and 1 Sc neighbours). Its energy is taken from the orbital that it empties, in the distorted cell with that orbital filled, since r²SCAN would spread it out, and moves with the valence-band top from r²SCAN to HSE06. In our tests holes that spread this far over their neighbours came out 0.2 to 0.3 eV too deep in a cell of the usual size.", "At a charge of −3, its 4 nearest Te (at first 2.74 to 2.84 Å away) move by up to 0.2 Å outwards and 0.3 Å inwards. At a charge of −1, one Te atom nearby moves 1.4 Å towards the site, and then has 1 Te at 2.83 Å, 1 In at 2.88 Å and 1 Sc at 2.93 Å. At a charge of +1, one Te atom nearby moves 2.2 Å towards the site, and then has 2 Te at 2.81 Å. At a charge of −2 the defect has the localised hole. 46% of its orbital is on one Te, with 14% in all on two more Te nearby. The first Te's bond to In, of 2.71 Å, lengthens by 0.06 Å, and its bond to Sc, of 2.80 Å, lengthens by 0.11 Å.", "At a charge of +3 it or the atoms near it can rearrange, but the best such structure that was found misses being stable by 0.61 eV where it comes nearest: one Te atom nearby moves 2.5 Å, into the empty site, and then has 3 Te at 2.80 to 2.85 Å.", "These energies put the crystal 18 meV per atom above its competing phases of other formulas, which is within the functional's error, so it is taken as level with them, which narrows the chemical potentials' range or fixes them.", "The following capture's numbers are only for information, and aren't settled, since the carrier is loosely trapped, and in GaN such a one's emission came out 0.8 eV too low. At a charge of −2 the defect can capture an electron from the conduction-band bottom, which frees 0.45 eV. The atoms then move, by 3.8 amu^½ Å in mass-weighted distance, and give 0.19 eV to phonons, so the emission peaks at 0.25 eV. Of that relaxation, 0.08 eV is the correction for the cell's size, mostly for the ions' polarisation beyond it. The motion and its forces are only those within the cell. By the forces that set off that motion, the phonons' mean energy is 21 meV, and so the Huang–Rhys factor is 9.3. That makes the band 0.15 eV wide at half its height in the cold, and 0.24 eV at 300 K. The two states' parabolas cross 0.08 eV up, which is the classical barrier to capture without light. Any error in HSE06's gap passes into these energies.", "These further numbers aren't settled. By r²SCAN+rVV10's own states, at +3, +2, +1, 0, −1, −2 and −3, without the trapped one, (0/−1) lies 0.03 eV inside the valence band. A carrier in a wide orbital is counted from its band edge there, and moves with it from r²SCAN to HSE06. The energy of so spread a hole depends on the cell. At its one k-point, the perfect crystal's highest filled level lies 0.35 eV below the valence-band top.", "With the Fermi level less than 0.05 eV below the conduction-band bottom its energy is below zero, so it would form until it had pushed the Fermi level back.", "The size correction reaches 1.5 eV, so the energy at a charge of −3 is less sure. The charge −2 is stable by only 0.09 eV, which is within this method's error, so it may not be stable at all. Only the nearest neighbours are listed, so longer bonds may be left out."]}, "run_times": {"this_property": ["Our DFT code, r²SCAN single point, 2 runs (10 atoms): 9 s (36 k-points) and 17 s (120 k-points) on 4 vCPUs (AMD EPYC 9R45).", "Our DFT code, r²SCAN single point with band energies (10 atoms, 60 k-points, bands at 103 k-points): 14 s on 16 vCPUs (AMD EPYC).", "Our DFT code, r²SCAN single point with band energies, 2 runs (10 atoms): 17 s (60 k-points, bands at 16 k-points) and 19 s (80 k-points, bands at 4 k-points) on 4 vCPUs.", "Our DFT code, HSE06 single point (10 atoms, 80 k-points): 1.8 min on 32 vCPUs (AMD EPYC).", "Our DFT code, r²SCAN DFPT Γ-point phonons, permittivity and Born charges with their ground state (10 atoms, 60 k-points, 240-point k-mesh for the density and further k-points of its own for the field's response): 16 min on 4 vCPUs (Intel Xeon Platinum 8488C).", "pydefect, finite-size charge corrections, 59 runs: 2 to 4 s each on 4 vCPUs, summing to 2.3 min.", "Its runs, timed or not, include those on the perfect crystal, and any on an element, but not those behind its hull of competing phases."]}}